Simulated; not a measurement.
{"film": "amorphous In–Ga–Zn oxide (In:Ga:Zn = 5:1:3)", "defect": "one H in an oxygen vacancy", "series": "Single H atoms in oxygen vacancies in amorphous In–Ga–Zn oxide (In:Ga:Zn = 5:1:3), from site to site", "method": "Plane-wave PAW DFT in our DFT code, at the one k-point (¼, ¼, ¼) and at the film's own fixed lattice. r²SCAN found the structures, with the middle of a smooth cutoff at 330 eV in the searches and then at 540 eV. HSE06, DD-PBE0 and HISS are single points at those structures, at 510 eV. DD-PBE0 has 1/ε∞ = 0.255 of exact exchange, by the film's calculated ε∞, and HISS is a double range-separated hybrid. An even number of electrons was relaxed without spin, and then tested for a lower magnetic state in r²SCAN, but in the hybrids only at saddles with a narrow gap. \"HSE06, relaxed\" is no single point, but has each structure converged again in HSE06. At each charge DFT relaxed starting structures about the site, and for a full shell that stayed there a learned potential proposed more. The lowest form at the site was taken, which needn't be the lowest in the cell. Where hops were searched, it then settled, step by step, into any lower minimum that it reaches with its electrons kept, either over less than 0.2 eV or, if that minimum is no hop away, by a way no higher than its lowest hop. Values are for the settled form unless they say otherwise. Only forms with the H on metal were searched, and a hydroxyl beside trapped electrons may lie lower. Further electrons count as the defect's if a metal within 4.2 Å of the H has a good share of them, so their trap may be a new bond beside it. Some starts at −1 moved metals or an O by 1 to 3 Å to make room for one, and how fast such a form arises is unknown. The learned potential followed up only the first round of those starts, and only where that gave a new or lower form. A formation energy has the Fermi level at the conduction edge, counts O from ½O₂ and H from ½H₂ at rest, and has Kumagai and Oba's correction for a charge's images. A level (q/q′) is the Fermi level at which those charges tie. Levels are counted from the same method's conduction edge in the perfect cell, with its atoms at rest, so a negative one is in the gap and a positive one in the band. That edge is at Γ, from a 2×2×2 mesh. Electrons that spread over more than a quarter of the atoms are the band's, and give no value. Atoms' shares and charges, lengths and harmonic wavenumbers are r²SCAN's. A free energy adds the ideal gas and three modes for each atom that comes or goes, and no other change in the film's vibrations or edges. To see whether the glass itself had relaxed, each full shell's form was undone, with any missing O put back in the best of up to 25 holes. A form one hop away wasn't, and may include such a gain. It's the end of one of the lowest few hops, and others may end lower. In, Ga and Zn count as bonded to O within 2.65, 2.35 and 2.5 Å, and to H within 2.45, 2.2 and 2.25. A bond to O is broken or made if it passes that by 0.15 Å on both sides. Coordinates are in Å from the O, the vacant site, the H or the middle of two H.", "film's_making": "The film is modelled by 6 cubic, periodic and stoichiometric cells of 168 atoms, with no surface and no hydrogen of their own. A learned potential cooled each from a melt, at 10 K/ps from 1,900 to 700 K, at no pressure. 2 more of this film's cells were dropped for beginning to crystallise. r²SCAN relaxed the cells to zero pressure, though a cube keeps a shear stress of about 1 GPa, and aged them: it put a vacancy (neutral, and +2) or a proton at each O, or a hydride beside each metal atom, relaxed, undid that and relaxed again, and kept any form that was over 0.04 eV lower with no O–O or metal–metal bond. A wider search can still find lower ones. A sputtered or ALD film isn't made so, and its structure may differ.", "known_errors": "At 34 sites r²SCAN's search was repeated with twice the effort and another seed. Of their 60 forms, 49 kept their energy within 0.05 eV. Seven came out lower, by up to 0.4 eV (about 30% of r²SCAN's gap), and four higher, by up to 0.75. Forms in five compositions were relaxed again in cells eight times as large, in r²SCAN at the lower cutoff and with no new search. Some bare vacancies then gave their electrons to the band, and fell by 0.4 to 1.5 eV (30% of r²SCAN's gap or more), so the small cell can hold forms that a film wouldn't. They were all three neutral ones whose filled level lay within 0.3 eV of the conduction edge, three of 13 from there to 0.7, and seven of nine at +1 within 0.6, but none of 13 deeper forms. With electrons kept at the defect, 39 levels moved by 0.05 eV (root mean square; 4% of that gap), and 81 formation energies by 0.06, but 20 others, in which more than five atoms move over 0.5 Å, by 0.18 (15%). At the same structures, 16 r²SCAN levels differed in VASP by 0.04 eV, and 40 formation energies by 0.07 (root mean squares; 3 and 5% of the gap). From each method's conduction edge, 29 levels lay on average 0.57 eV higher in r²SCAN than in the RPA with G₀W₀'s edge, and 0.40 higher in HSE06 (19 and 14% of G₀W₀'s gap). DD-PBE0's and HISS's differed from the RPA's by 2 and 5% of it (root mean squares), though their gaps are 17% wider. Those tests were made before starts that rearrange the film were added at −1. With about twice the starts, that form's energy then stayed within 0.05 eV at 11 of 16 sites, fell at two, by up to 0.7 eV (about half of r²SCAN's gap), and rose at three, by up to 0.5. In cells eight times as large, 20 forms with two electrons trapped beside one H were relaxed again too. Five of the nine whose filled level lay over r²SCAN's conduction edge or within 0.3 eV of it gave them to the band, but none of 11 deeper ones. With their electrons kept, their levels moved by 0.05 eV (root mean square; 3% of r²SCAN's gap). ", "lab_check": "We found no measured thermodynamic level or formation energy of this defect in an amorphous film, so those and their trends with composition are unchecked. In crystalline ZnO, r²SCAN makes H on an O site a shallow donor, as is observed. Five of hydrogen's harmonic wavenumbers in crystalline ZnO and In₂O₃ were 5.3% from measured ones in r²SCAN (root mean square, with the stretches' anharmonicity taken out), which just misses our bar of 5%. This defect's two were 8% low and 5% high. HSE06's gap of amorphous InGaZnO₄ is 21% under measured ones, and DD-PBE0's and HISS's are 8 to 9% over.", "cell": {"atoms": "In40 Ga8 Zn24 O96", "side_Å": 12.89, "film's_density_g/cm³": 6.31}, "site": "cell 6, site 78 (In3Zn), an O that was chosen at random, apart from its cell's others", "that_O_in_the_perfect_film": {"its_metals_(and_how_many_O_each_has)": "Zn at 1.90 Å (4 O), In at 2.14 Å (6 O), In at 2.18 Å (6 O), In at 2.36 Å (5 O)", "Bader_charge_e": -1.28, "electron's_potential_energy_over_the_mean_at_O_eV": 0.09, "atoms_within_3.5_Å_xyz": "O 0.00 0.00 0.00; Zn 1.16 1.50 0.04; In -0.77 -0.11 1.99; In -1.74 0.43 -1.23; In -0.01 -2.20 -0.85; O -0.17 -2.34 1.28; O -2.61 -0.07 0.68; O 1.76 -1.63 -1.67; Zn 2.83 -0.97 -0.31; O -1.30 2.51 -1.07; O -1.63 -1.55 -2.08; O 2.88 0.78 0.72; O 0.11 0.44 -3.12; O 1.07 0.41 3.05; O 0.61 3.16 0.97; O 1.55 2.53 -1.59"}, "cell's_gap_eV": {"r²SCAN": 1.07, "HSE06": 2.14, "DD-PBE0": 2.88, "HISS": 3.07, "HSE06, relaxed": 2.16}, "calculated_static_permittivity_in_the_correction": 14.3, "charges": [{"charge": "+1", "starting_structures": "27", "hydrogen_is": "H on metal", "hydrogen": [{"nearest_O_Å": 2.582, "its_metals": "Zn at 1.62 Å (3 O), In at 2.00 Å (5 O), In at 2.44 Å (5 O)", "Bader_charge_e": -0.46}], "from_the_chosen_site_Å": 0.33, "film's_change": {"furthest_move": "In by 0.49 Å"}, "atoms_within_3.5_Å_xyz": "H 0.00 0.00 0.00; Zn 1.01 1.26 -0.08; In -0.88 -0.32 1.77; In -1.83 0.13 -1.61; O -2.53 -0.37 0.35; O -0.28 -2.51 0.85; O 2.76 0.55 0.52; O -1.41 2.19 -1.27; O 0.95 0.19 2.82; Zn 2.71 -1.22 -0.50; O 1.63 -1.80 -1.88; O 0.47 2.94 0.77; In -0.04 -2.83 -1.35; O 1.44 2.21 -1.75; O -0.12 0.17 -3.23; O -1.90 1.56 2.23; Ga 2.55 -0.32 2.17; O -1.73 -1.89 -2.28", "H's_wavenumbers_cm⁻¹": [1606, 848, 666], "formation_energy_eV": {"r²SCAN": 2.46, "HSE06": 2.5, "DD-PBE0": 2.83, "HISS": 3.17, "HSE06, relaxed": 2.53}, "of_which_the_images'_correction_in_r²SCAN_eV": 0.08, "a_lower_form_one_hop_away": {"hop": "from H on metal to a hydroxyl", "barrier_in_r²SCAN_eV": 1.36, "formation_energy_eV": {"r²SCAN": 2.05, "HSE06": 1.99, "DD-PBE0": 2.35, "HISS": 2.9, "HSE06, relaxed": 2.03}}, "to_add_for_a_free_energy_eV": {"note": "Those two gases can't be in equilibrium together. In H₂, water sets a far lower potential for O, which wasn't calculated."}}, {"charge": "0", "starting_structures": "6, of which 2 gave electrons to the conduction band", "hydrogen_is": "H on metal", "hydrogen": [{"nearest_O_Å": 2.612, "its_metals": "Zn at 1.65 Å (3 O), In at 2.01 Å (5 O), In at 2.27 Å (5 O)", "Bader_charge_e": -0.47}], "trapped_electrons": {"of_the_highest_filled_level": "In with 4 O has 24% (and gains 0.46 e), Zn with 3 O has 15% (and gains 0.20 e)", "closest_of_those_metals": "In–Zn at 2.93 Å, against 3.14 in the perfect film"}, "from_the_chosen_site_Å": 0.31, "film's_change": {"furthest_move": "O by 2.26 Å", "move_over_0.5_Å": "4 O, 2 Zn, 1 Ga and 2 In", "bonds_broken": "3 In–O, 1 Ga–O and 1 Zn–O", "bonds_made": "4 In–O and 2 Zn–O"}, "trapped_electrons'_Kohn–Sham_level_eV": {"r²SCAN": -0.53, "HSE06": -1.17, "DD-PBE0": -1.88, "HISS": -1.84, "HSE06, relaxed": -1.13}, "formation_energy_eV": {"r²SCAN": 4.7, "HSE06": 4.66, "DD-PBE0": 4.68, "HISS": 5.11, "HSE06, relaxed": 4.66}}, {"charge": "−1", "starting_structures": "112, of which 93 gave electrons to the conduction band and 5 went to another place or bonding", "hydrogen_is": "H on metal", "hydrogen": [{"nearest_O_Å": 2.61, "its_metals": "Zn at 1.64 Å (3 O), In at 2.02 Å (5 O), In at 2.24 Å (5 O)", "Bader_charge_e": -0.48}], "trapped_electrons": {"of_the_highest_filled_level": "In with 4 O has 21% (and gains 0.72 e), Zn with 3 O has 17% (and gains 0.38 e)", "closest_of_those_metals": "In–Zn at 2.62 Å, against 3.14 in the perfect film"}, "from_the_chosen_site_Å": 0.35, "film's_change": {"furthest_move": "O by 2.37 Å", "move_over_0.5_Å": "4 O, 3 Zn, 1 Ga and 2 In", "bonds_broken": "3 In–O, 1 Ga–O and 2 Zn–O", "bonds_made": "3 In–O, 1 Ga–O and 2 Zn–O"}, "atoms_within_3.5_Å_xyz": "H 0.00 0.00 0.00; Zn 1.00 1.26 -0.29; In -0.85 -0.42 1.78; In -1.62 0.06 -1.55; O -2.55 -0.39 0.38; O -0.28 -2.50 0.97; O -1.27 2.12 -1.25; O 2.46 0.86 0.94; O 0.20 -0.03 -3.08; O 0.89 -0.12 2.96; O 0.55 3.00 0.68; Zn 2.57 -1.68 -0.84; In 0.29 -2.85 -1.39; O -1.80 1.51 2.24; O 1.45 2.27 -1.93; O -1.49 -1.95 -2.26; Ga 2.49 -0.46 2.19", "H's_wavenumbers_cm⁻¹": [1561, 834, 724], "trapped_electrons'_Kohn–Sham_level_eV": {"r²SCAN": -0.45, "HSE06": -1.07, "DD-PBE0": -1.76, "HISS": -1.64, "HSE06, relaxed": -1.12}, "formation_energy_eV": {"r²SCAN": 4.53, "HSE06": 4.2, "DD-PBE0": 3.9, "HISS": 4.23, "HSE06, relaxed": 4.17}, "of_which_the_images'_correction_in_r²SCAN_eV": 0.09, "to_add_for_a_free_energy_eV": {"note": "Those two gases can't be in equilibrium together. In H₂, water sets a far lower potential for O, which wasn't calculated."}}], "level_(+1/−1)_from_the_conduction_edge_eV": {"r²SCAN": 1.04, "HSE06": 0.85, "DD-PBE0": 0.53, "HISS": 0.53, "HSE06, relaxed": 0.82}, "that_level_with_the_lower_forms_one_hop_away_eV": {"r²SCAN": 1.24, "HSE06": 1.11, "DD-PBE0": 0.77, "HISS": 0.67, "HSE06, relaxed": 1.07}, "stable_charge_at_the_conduction_edge,_before_any_hop": {"r²SCAN": "+1", "HSE06": "+1", "DD-PBE0": "+1", "HISS": "+1", "HSE06, relaxed": "+1"}, "those_methods_agree_on_it": true, "formation_energy_of_this_site's_vacancy_with_no_H,_before_any_settling_elsewhere,_by_charge_eV": {"+2": {"r²SCAN": 2.64, "HSE06": 2.8, "DD-PBE0": 3.46, "HISS": 3.85, "HSE06, relaxed": 2.87}, "0": {"r²SCAN": 3.4, "HSE06": 3.27, "DD-PBE0": 3.32, "HISS": 3.9, "HSE06, relaxed": 3.26}}, "energy_of_filling_it_from_H₂,_for_each_H,_with_electrons_at_the_conduction_edge_eV": {"from charge 0 to +1": {"r²SCAN": -0.94, "HSE06": -0.78, "DD-PBE0": -0.49, "HISS": -0.73, "HSE06, relaxed": -0.73}, "from charge +2 to +1": {"r²SCAN": -0.18, "HSE06": -0.3, "DD-PBE0": -0.63, "HISS": -0.68, "HSE06, relaxed": -0.34}}, "notes": ["At charge 0, in r²SCAN, the highest filled level lies over the conduction edge or within 0.6 eV of it, so in a larger cell the band may take its electrons."], "note_on_the_runs": "A run of rough relaxations has up to four, with the time of all and the steps of the longest.", "run_times": ["rough r²SCAN relaxations of a search, in our DFT code, 15 runs (168 atoms): 57 to 376 s each on 8 vCPUs (AMD EPYC).", "relaxations with a learned potential, and not DFT (168 atoms): 6 s on one shared H100.", "rough r²SCAN relaxations of a search, in our DFT code, 45 runs (168 atoms): 154 to 2,168 s each on 4 vCPUs (AMD EPYC, AMD EPYC 9755, Intel Xeon).", "r²SCAN relaxation and single point, in our DFT code, 5 runs (168 atoms): 225 to 707 s each on 8 vCPUs (AMD EPYC, AMD EPYC 9755).", "single points in HSE06, DD-PBE0, HISS, with the search for lower states, in our DFT code, 2 runs (168 atoms): 47 to 61 s each on one H200.", "HSE06 relaxation and single point, in our DFT code, 2 runs (168 atoms): 23 to 24 s each on one H200.", "r²SCAN force constants by finite differences, in our DFT code, 3 runs (168 atoms): 260 to 320 s each on 8 vCPUs (AMD EPYC, AMD EPYC 9755).", "single points in HSE06, DD-PBE0, HISS, with the search for lower states, in our DFT code, 2 runs (168 atoms): 39 to 129 s each on one H100.", "HSE06 relaxation and single point, in our DFT code, 2 runs (168 atoms): 23 to 60 s each on one H100.", "the molecule O₂ in each method, in our DFT code (2 atoms): 43 s on one H200.", "the molecule H₂ in each method, in our DFT code (2 atoms): 44 s on one H200.", "single points in r²SCAN, HSE06, DD-PBE0, HISS, with the search for lower states, in our DFT code (168 atoms): 125 s on one H200.", "single points in HSE06, with the search for lower states, in our DFT code (168 atoms): 42 s on one H200."]}